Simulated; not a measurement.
{"formula": "MgZrTi2C", "space_group": "P4/mmm", "property": "magnetic ground state among collinear orders", "method": {"name": "r²SCAN", "program": "dft", "known_error": "On metals with no moment on V to Ni or in an f shell in our tests, it told rightly whether a magnet has a net moment or is an antiferromagnet in 4 of 7, gave moments to 7 of 18 that have no magnetic order, and made weak magnets' moments several times too large. Its competing phases and elements may have used any of our builds. Put on one zero, their energies agreed within 0.13 meV per atom in nine of ten, but about one magnetic run in fifty ended in another state."}, "notes": ["The moments are spins alone, and a site's is that within a sphere whose radius is about 0.4 of its atom's shortest bond."], "caution": "Some of these results are doubtful; see the notes after them.", "structure": {"cell": {"a": 4.282, "c": 4.556}, "sites": [["Mg", "1a", 0, 0, 0], ["Zr", "1c", 0.5, 0.5, 0], ["Ti", "2e", 0, 0.5, 0.5], ["C", "1d", 0.5, 0.5, 0.5]], "relaxed_in": "r²SCAN", "starting_structure": "a calculated one from the Alexandria database"}, "values": {"magnetic_order": "antiferromagnetic", "kind_of_order_is_decided_in_this_method": true, "net_moment_μB_per_formula_unit": 0.0, "site_moments_μB": {"Ti": [0.21, -0.21]}, "list_of_orders": [{"order": "the ground state's order (spins opposed in half of the Ti–Ti pairs at 3.03 Å)", "energy_meV_per_magnetic_atom": -5.0}, {"order": "no moments", "energy_meV_per_magnetic_atom": 0}]}, "ground_state": {"method": "r²SCAN", "program": "dft", "energy_above_hull_meV_per_atom": 88}, "notes_on_the_results": {"notes": ["By their coarse meshes of k-points, the list's energies can be several meV off.", "Spins are opposed in half of the Ti–Ti pairs at 3.03 Å and in all at 4.28 Å. The spins form alternating (111) layers, 2.5 Å apart. Only some starts reach its moments, and DFT often gives such a metal moments that the real one lacks, so this one's may not be real.", "This is the lowest state found from eight collinear starts. The list's distances and energies, per Ti, are from rougher runs with fewer k-points, on the structure relaxed from parallel spins. With the two compared states relaxed and with the full k-points, this state lies 5.3 meV per Ti below the state without moments.", "In its magnetic order, a distortion strains the crystal by up to 0.2%, which is averaged out in the structure that is given."]}}